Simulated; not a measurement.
{"material": "amorphous Ga₀.₆Ge₀.₄O₁.₇ on 4H-SiC", "family": "amorphous insulators on GaN and silicon carbide", "design": {"channel": "4H-SiC", "host": "Ga", "guest": "Ge", "share": 0.4, "nitrogen": 0}, "what": "one periodic stack of amorphous Ga₀.₆Ge₀.₄O₁.₇ and 4H-SiC(0001), with two interfaces", "formula": "Ga24C120Ge16H24O80Si120", "method": "Quenched from the melt with the learned potential PET-MAD, and partly relaxed in r²SCAN with the channel's inner planes held. The barriers use this stack's line-up, HSE06 edges for the channel, and dielectric-dependent PBE0 edges for the vibrating glass. The channel is two mirrored halves, whose backs are capped with hydrogen and face each other across a gap.", "check_against_measurements": {"summary": "Barriers for holes were compared with 18 photoemission values from three groups, mostly of simple oxides on GaN. A change of insulator within one group's values was 0.63 eV off, against 1.03 eV for predicting no change, but among the metal oxides alone it was hardly better than predicting no change. Barriers for electrons failed the same check (1.6 eV off, no better than no change), and oxynitrides, the interface's own dipole and the other properties are unchecked.", "properties": {"barrier for holes": {"bar": "missed, with an error in a change of 0.63 eV, where 0.5 was allowed and predicting no change gives 1.03", "least_change_taken_as_resolved": "0.65 eV"}}, "failed": {"barrier for electrons": "an error in a change of 1.63 eV, against a bar of 0.50 and 1.60 for predicting no change"}}, "known_limit": "Against 12 measured cases on GaN and SiC, ten of this method's conduction edges were within about 0.8 eV, as often high as low. MgO's was about 3 eV too low, and that of an oxide of Al and Ti 1.5 eV too high. So a change in the barrier for electrons between insulators was no better than predicting none.", "caveats": ["By our own rule, a cell is partly crystallised if its cations' strongest Bragg peak is over half a perfect crystal's. Glassy ones have 0.15 to 0.4 of it, and some lie between.", "The hybrid's gaps of these glasses can miss those of real films by about 2 eV either way. Silica's is 9.9 eV against a measured 8.9 (Afanas'ev and Stesmans, 2000), and MgO's barriers on GaN are 2.3 eV for holes and 0.1 for electrons, against a measured 1.2 and 2.8 (Supardan and colleagues, 2019)."], "quench_ps": 13.8, "partly_crystallised": false, "strongest_bragg_peak_of_the_cations": 0.255, "barriers_ev": {"electrons": -0.708, "holes": 3.249}, "r2scan_gap_at_one_k_point_ev": 1.781, "largest_force_left_ev_angstrom": 0.082, "structure_from_learned_potential": {"lattice_angstrom": [[9.228, 5.328, 0.0], [-9.228, 5.328, 0.0], [0.0, 0.0, 44.895]], "sites_fractional": [["Si", 0.0041, 0.5093, 0.6112], ["Si", 0.171, 0.8369, 0.6107], ["Si", 0.0035, 0.0067, 0.6091], ["Si", 0.1685, 0.338, 0.6109], ["Si", 0.3339, 0.6703, 0.6102], ["Si", 0.3387, 0.1771, 0.6109], ["Si", 0.5006, 0.5037, 0.6092], ["Si", 0.6713, 0.8341, 0.611], ["Si", 0.5024, 0.0046, 0.6103], ["Si", 0.6657, 0.3382, 0.6105], ["Si", 0.8345, 0.6705, 0.61], ["Si", 0.8337, 0.1726, 0.6099], ["C", 0.1693, 0.671, 0.5958], ["C", 0.3351, 0.0061, 0.597], ["C", 0.1701, 0.1727, 0.5962], ["C", 0.3348, 0.5044, 0.5962], ["C", 0.5032, 0.8359, 0.5972], ["C", 0.5029, 0.3394, 0.5954], ["C", 0.6683, 0.6686, 0.5958], ["C", 0.8342, 0.0042, 0.5965], ["C", 0.6675, 0.1724, 0.5962], ["C", 0.8352, 0.5034, 0.597], ["C", 0.0025, 0.8369, 0.5968], ["C", 0.002, 0.3398, 0.5971], ["Si", 0.167, 0.6671, 0.5543], ["Si", 0.3334, 0.0011, 0.5548], ["Si", 0.1675, 0.1679, 0.5544], ["Si", 0.3334, 0.5006, 0.5543], ["Si", 0.5005, 0.8335, 0.5548], ["Si", 0.5004, 0.3341, 0.554], ["Si", 0.6668, 0.6668, 0.5541], ["Si", 0.833, 0.0005, 0.5545], ["Si", 0.6666, 0.1678, 0.5544], ["Si", 0.8336, 0.5002, 0.5546], ["Si", 0.0006, 0.8337, 0.5546], ["Si", 0.0004, 0.3347, 0.5548], ["C", 0.1667, 0.5, 0.5404], ["C", 0.3333, 0.8333, 0.5404], ["C", 0.1667, 1.0, 0.5404], ["C", 0.3333, 0.3333, 0.5404], ["C", 0.5, 0.6667, 0.5404], ["C", 0.5, 0.1667, 0.5404], ["C", 0.6667, 0.5, 0.5404], ["C", 0.8333, 0.8333, 0.5404], ["C", 0.6667, 1.0, 0.5404], ["C", 0.8333, 0.3333, 0.5404], ["C", 0.0, 0.6667, 0.5404], ["C", 0.0, 0.1667, 0.5404], ["Si", 0.1667, 0.5, 0.4982], ["Si", 0.3333, 0.8333, 0.4982], ["Si", 0.1667, 1.0, 0.4982], ["Si", 0.3333, 0.3333, 0.4982], ["Si", 0.5, 0.6667, 0.4982], ["Si", 0.5, 0.1667, 0.4982], ["Si", 0.6667, 0.5, 0.4982], ["Si", 0.8333, 0.8333, 0.4982], ["Si", 0.6667, 1.0, 0.4982], ["Si", 0.8333, 0.3333, 0.4982], ["Si", 0.0, 0.6667, 0.4982], ["Si", 0.0, 0.1667, 0.4982], ["C", 0.1667, 0.6667, 0.4842], ["C", 0.3333, 0.0, 0.4842], ["C", 0.1667, 0.1667, 0.4842], ["C", 0.3333, 0.5, 0.4842], ["C", 0.5, 0.8333, 0.4842], ["C", 0.5, 0.3333, 0.4842], ["C", 0.6667, 0.6667, 0.4842], ["C", 0.8333, 0.0, 0.4842], ["C", 0.6667, 0.1667, 0.4842], ["C", 0.8333, 0.5, 0.4842], ["C", 0.0, 0.8333, 0.4842], ["C", 0.0, 0.3333, 0.4842], ["Si", 0.1667, 0.6667, 0.4421], ["Si", 0.3333, 0.0, 0.4421], ["Si", 0.1667, 0.1667, 0.4421], ["Si", 0.3333, 0.5, 0.4421], ["Si", 0.5, 0.8333, 0.4421], ["Si", 0.5, 0.3333, 0.4421], ["Si", 0.6667, 0.6667, 0.4421], ["Si", 0.8333, 0.0, 0.4421], ["Si", 0.6667, 0.1667, 0.4421], ["Si", 0.8333, 0.5, 0.4421], ["Si", 0.0, 0.8333, 0.4421], ["Si", 0.0, 0.3333, 0.4421], ["C", 1.0, 0.5, 0.4283], ["C", 0.1667, 0.8333, 0.4283], ["C", 0.0, 0.0, 0.4283], ["C", 0.1667, 0.3333, 0.4283], ["C", 0.3333, 0.6667, 0.4283], ["C", 0.3333, 0.1667, 0.4283], ["C", 0.5, 0.5, 0.4283], ["C", 0.6667, 0.8333, 0.4283], ["C", 0.5, 1.0, 0.4283], ["C", 0.6667, 0.3333, 0.4283], ["C", 0.8333, 0.6667, 0.4283], ["C", 0.8333, 0.1667, 0.4283], ["Si", 1.0, 0.5, 0.3861], ["Si", 0.1667, 0.8333, 0.3861], ["Si", 0.0, 0.0, 0.3861], ["Si", 0.1667, 0.3333, 0.3861], ["Si", 0.3333, 0.6667, 0.3861], ["Si", 0.3333, 0.1667, 0.3861], ["Si", 0.5, 0.5, 0.3861], ["Si", 0.6667, 0.8333, 0.3861], ["Si", 0.5, 1.0, 0.3861], ["Si", 0.6667, 0.3333, 0.3861], ["Si", 0.8333, 0.6667, 0.3861], ["Si", 0.8333, 0.1667, 0.3861], ["C", 0.1667, 0.6667, 0.372], ["C", 0.3333, 0.0, 0.372], ["C", 0.1667, 0.1667, 0.372], ["C", 0.3333, 0.5, 0.372], ["C", 0.5, 0.8333, 0.372], ["C", 0.5, 0.3333, 0.372], ["C", 0.6667, 0.6667, 0.372], ["C", 0.8333, 0.0, 0.372], ["C", 0.6667, 0.1667, 0.372], ["C", 0.8333, 0.5, 0.372], ["C", 0.0, 0.8333, 0.372], ["C", 0.0, 0.3333, 0.372], ["H", 0.1667, 0.6667, 0.3482], ["H", 0.3333, 0.0, 0.3482], ["H", 0.1667, 0.1667, 0.3482], ["H", 0.3333, 0.5, 0.3482], ["H", 0.5, 0.8333, 0.3482], ["H", 0.5, 0.3333, 0.3482], ["H", 0.6667, 0.6667, 0.3482], ["H", 0.8333, 0.0, 0.3482], ["H", 0.6667, 0.1667, 0.3482], ["H", 0.8333, 0.5, 0.3482], ["H", 0.0, 0.8333, 0.3482], ["H", 0.0, 0.3333, 0.3482], ["Si", 0.9961, 0.4972, 0.001], ["Si", 0.159, 0.8301, 0.0006], ["Si", 0.9961, 0.0026, 0.9993], ["Si", 0.1661, 0.3331, 0.9991], ["Si", 0.3329, 0.669, 0.0009], ["Si", 0.331, 0.1692, 0.9994], ["Si", 0.4962, 0.5025, 0.9998], ["Si", 0.6641, 0.84, 0.9992], ["Si", 0.4943, 0.0011, 0.0006], ["Si", 0.6653, 0.336, 0.0004], ["Si", 0.8335, 0.6664, 0.9995], ["Si", 0.8273, 0.1669, 0.9998], ["C", 0.1644, 0.6663, 0.0143], ["C", 0.327, 0.9993, 0.0134], ["C", 0.1649, 0.1665, 0.0139], ["C", 0.3312, 0.5021, 0.0143], ["C", 0.4979, 0.8363, 0.0146], ["C", 0.4975, 0.3359, 0.0139], ["C", 0.6662, 0.6704, 0.0121], ["C", 0.8301, 0.0014, 0.0141], ["C", 0.661, 0.1671, 0.0144], ["C", 0.8315, 0.5009, 0.0147], ["C", 0.9963, 0.8341, 0.0137], ["C", 0.9978, 0.3319, 0.0135], ["Si", 0.1664, 0.6665, 0.0562], ["Si", 0.3321, 1.0, 0.0559], ["Si", 0.1664, 0.1666, 0.0557], ["Si", 0.3329, 0.5001, 0.056], ["Si", 0.5001, 0.8341, 0.0563], ["Si", 0.4993, 0.3338, 0.0558], ["Si", 0.6669, 0.6675, 0.0553], ["Si", 0.8327, 0.0001, 0.0558], ["Si", 0.6657, 0.1666, 0.0561], ["Si", 0.8329, 0.5001, 0.0563], ["Si", 0.9993, 0.8335, 0.0559], ["Si", 0.9997, 0.3328, 0.0557], ["C", 0.1667, 0.5, 0.07], ["C", 0.3333, 0.8333, 0.07], ["C", 0.1667, 1.0, 0.07], ["C", 0.3333, 0.3333, 0.07], ["C", 0.5, 0.6667, 0.07], ["C", 0.5, 0.1667, 0.07], ["C", 0.6667, 0.5, 0.07], ["C", 0.8333, 0.8333, 0.07], ["C", 0.6667, 1.0, 0.07], ["C", 0.8333, 0.3333, 0.07], ["C", 0.0, 0.6667, 0.07], ["C", 0.0, 0.1667, 0.07], ["Si", 0.1667, 0.5, 0.1122], ["Si", 0.3333, 0.8333, 0.1122], ["Si", 0.1667, 1.0, 0.1122], ["Si", 0.3333, 0.3333, 0.1122], ["Si", 0.5, 0.6667, 0.1122], ["Si", 0.5, 0.1667, 0.1122], ["Si", 0.6667, 0.5, 0.1122], ["Si", 0.8333, 0.8333, 0.1122], ["Si", 0.6667, 1.0, 0.1122], ["Si", 0.8333, 0.3333, 0.1122], ["Si", 0.0, 0.6667, 0.1122], ["Si", 0.0, 0.1667, 0.1122], ["C", 0.1667, 0.6667, 0.1262], ["C", 0.3333, 0.0, 0.1262], ["C", 0.1667, 0.1667, 0.1262], ["C", 0.3333, 0.5, 0.1262], ["C", 0.5, 0.8333, 0.1262], ["C", 0.5, 0.3333, 0.1262], ["C", 0.6667, 0.6667, 0.1262], ["C", 0.8333, 0.0, 0.1262], ["C", 0.6667, 0.1667, 0.1262], ["C", 0.8333, 0.5, 0.1262], ["C", 0.0, 0.8333, 0.1262], ["C", 0.0, 0.3333, 0.1262], ["Si", 0.1667, 0.6667, 0.1683], ["Si", 0.3333, 0.0, 0.1683], ["Si", 0.1667, 0.1667, 0.1683], ["Si", 0.3333, 0.5, 0.1683], ["Si", 0.5, 0.8333, 0.1683], ["Si", 0.5, 0.3333, 0.1683], ["Si", 0.6667, 0.6667, 0.1683], ["Si", 0.8333, 0.0, 0.1683], ["Si", 0.6667, 0.1667, 0.1683], ["Si", 0.8333, 0.5, 0.1683], ["Si", 0.0, 0.8333, 0.1683], ["Si", 0.0, 0.3333, 0.1683], ["C", 1.0, 0.5, 0.1821], ["C", 0.1667, 0.8333, 0.1821], ["C", 0.0, 0.0, 0.1821], ["C", 0.1667, 0.3333, 0.1821], ["C", 0.3333, 0.6667, 0.1821], ["C", 0.3333, 0.1667, 0.1821], ["C", 0.5, 0.5, 0.1821], ["C", 0.6667, 0.8333, 0.1821], ["C", 0.5, 1.0, 0.1821], ["C", 0.6667, 0.3333, 0.1821], ["C", 0.8333, 0.6667, 0.1821], ["C", 0.8333, 0.1667, 0.1821], ["Si", 1.0, 0.5, 0.2243], ["Si", 0.1667, 0.8333, 0.2243], ["Si", 0.0, 0.0, 0.2243], ["Si", 0.1667, 0.3333, 0.2243], ["Si", 0.3333, 0.6667, 0.2243], ["Si", 0.3333, 0.1667, 0.2243], ["Si", 0.5, 0.5, 0.2243], ["Si", 0.6667, 0.8333, 0.2243], ["Si", 0.5, 1.0, 0.2243], ["Si", 0.6667, 0.3333, 0.2243], ["Si", 0.8333, 0.6667, 0.2243], ["Si", 0.8333, 0.1667, 0.2243], ["C", 0.1667, 0.6667, 0.2384], ["C", 0.3333, 0.0, 0.2384], ["C", 0.1667, 0.1667, 0.2384], ["C", 0.3333, 0.5, 0.2384], ["C", 0.5, 0.8333, 0.2384], ["C", 0.5, 0.3333, 0.2384], ["C", 0.6667, 0.6667, 0.2384], ["C", 0.8333, 0.0, 0.2384], ["C", 0.6667, 0.1667, 0.2384], ["C", 0.8333, 0.5, 0.2384], ["C", 0.0, 0.8333, 0.2384], ["C", 0.0, 0.3333, 0.2384], ["H", 0.1667, 0.6667, 0.2622], ["H", 0.3333, 0.0, 0.2622], ["H", 0.1667, 0.1667, 0.2622], ["H", 0.3333, 0.5, 0.2622], ["H", 0.5, 0.8333, 0.2622], ["H", 0.5, 0.3333, 0.2622], ["H", 0.6667, 0.6667, 0.2622], ["H", 0.8333, 0.0, 0.2622], ["H", 0.6667, 0.1667, 0.2622], ["H", 0.8333, 0.5, 0.2622], ["H", 0.0, 0.8333, 0.2622], ["H", 0.0, 0.3333, 0.2622], ["O", 0.0091, 0.5374, 0.6479], ["O", 0.1464, 0.6616, 0.756], ["O", 0.9366, 0.8943, 0.7525], ["O", 0.1997, 0.917, 0.7424], ["O", 0.2755, 0.4916, 0.8083], ["O", 0.9559, 0.583, 0.807], ["O", 0.458, 0.9919, 0.8567], ["O", 0.8105, 0.1618, 0.9643], ["O", 0.4976, 0.3529, 0.9186], ["Ge", 0.9825, 0.6279, 0.9431], ["Ga", 0.5155, 0.2137, 0.9414], ["O", 0.0134, 0.0161, 0.6448], ["Ge", 0.186, 0.5289, 0.901], ["O", 0.1479, 0.6615, 0.9194], ["O", 0.57, 0.708, 0.6959], ["Ga", 0.3118, 0.8208, 0.9427], ["O", 0.9874, 0.9983, 0.9639], ["Ga", 0.5949, 0.1366, 0.834], ["Ge", 0.8379, 0.2124, 0.6834], ["O", 0.4795, 0.9993, 0.9633], ["O", 0.4699, 0.1913, 0.6957], ["O", 0.7143, 0.5682, 0.8598], ["Ga", 0.3045, 0.4938, 0.6699], ["Ge", 0.8377, 0.9899, 0.7597], ["Ga", 0.6702, 0.1569, 0.7408], ["O", 0.8622, 0.3742, 0.6965], ["O", 0.6587, 0.3499, 0.6475], ["O", 0.5258, 0.5441, 0.7487], ["O", 0.8324, 0.0625, 0.9105], ["Ga", 0.1918, 0.5373, 0.7368], ["O", 0.297, 0.948, 0.9086], ["Ga", 0.1408, 0.7071, 0.7967], ["O", 0.8506, 0.558, 0.9127], ["O", 0.0213, 0.6864, 0.6959], ["Ga", 0.3198, 0.8337, 0.7386], ["O", 0.331, 0.519, 0.9176], ["O", 0.1779, 0.3308, 0.9637], ["O", 0.9603, 0.1595, 0.6966], ["Ga", 0.0339, 0.8459, 0.7184], ["O", 0.479, 0.8497, 0.9162], ["O", 0.0008, 0.8951, 0.9067], ["O", 0.1731, 0.3456, 0.6468], ["Ga", 0.4856, 0.0268, 0.6834], ["O", 0.7609, 0.6953, 0.8014], ["O", 0.339, 0.3693, 0.8572], ["Ge", 0.8859, 0.4097, 0.8205], ["O", 0.6673, 0.3412, 0.9643], ["O", 0.4949, 0.5031, 0.6467], ["O", 0.4454, 0.1223, 0.807], ["Ga", 0.2557, 0.0503, 0.818], ["O", 0.6574, 0.8551, 0.7566], ["Ga", 0.8884, 0.5853, 0.8712], ["O", 0.0132, 0.1711, 0.8583], ["O", 0.3474, 0.687, 0.9641], ["Ge", 0.7096, 0.7043, 0.6732], ["O", 0.5119, 0.4328, 0.8077], ["Ge", 0.6378, 0.6029, 0.8293], ["Ge", 0.1357, 0.9006, 0.8853], ["Ga", 0.8516, 0.5203, 0.6757], ["O", 0.9914, 0.4966, 0.9646], ["O", 0.1164, 0.8744, 0.8027], ["O", 0.9007, 0.4237, 0.8598], ["O", 0.1763, 0.1937, 0.9127], ["Ge", 0.3694, 0.3912, 0.7355], ["O", 0.5322, 0.685, 0.8376], ["Ga", 0.3362, 0.0985, 0.7277], ["O", 0.3173, 0.6585, 0.6473], ["O", 0.6472, 0.8496, 0.9625], ["O", 0.469, 0.026, 0.7415], ["O", 0.8925, 0.0008, 0.7985], ["Ga", 0.9152, 0.1483, 0.8232], ["O", 0.3591, 0.2075, 0.6466], ["Ga", 0.1907, 0.2081, 0.8727], ["O", 0.6876, 0.8208, 0.6469], ["Ge", 0.1781, 0.6981, 0.6728], ["O", 0.2059, 0.3798, 0.7444], ["O", 0.3259, 0.848, 0.6954], ["O", 0.6437, 0.6856, 0.9156], ["O", 0.2132, 0.0498, 0.8594], ["O", 0.8467, 0.6579, 0.9627], ["Ga", 0.6841, 0.0209, 0.9395], ["O", 0.3825, 0.2518, 0.7531], ["Ga", 0.6648, 0.5355, 0.9235], ["O", 0.8321, 0.1445, 0.7525], ["Ga", 0.9909, 0.0451, 0.9256], ["O", 0.7577, 0.1272, 0.8481], ["O", 0.3447, 0.1798, 0.9625], ["Ga", 0.9357, 0.8433, 0.7937], ["O", 0.6788, 0.3162, 0.756], ["Ge", 0.5032, 0.3471, 0.6701], ["O", 0.2526, 0.6149, 0.8663], ["O", 0.8279, 0.666, 0.6468], ["Ga", 0.4987, 0.6752, 0.9382], ["Ga", 0.3204, 0.3455, 0.9377], ["O", 0.1938, 0.5528, 0.6948], ["O", 0.0296, 0.3653, 0.9044], ["Ga", 0.8918, 0.2173, 0.8823], ["Ge", 0.3235, 0.364, 0.8186], ["O", 0.6933, 0.3202, 0.8174], ["O", 0.8307, 0.1769, 0.6458], ["O", 0.3862, 0.7, 0.741], ["O", 0.3178, 0.7638, 0.8127], ["O", 0.3741, 0.3877, 0.6952], ["Ge", 0.4698, 0.9835, 0.8942], ["O", 0.4885, 0.5107, 0.9632], ["O", 0.2098, 0.1889, 0.8063], ["O", 0.8704, 0.8463, 0.6942], ["O", 0.181, 0.8292, 0.6468], ["O", 0.9613, 0.3155, 0.8045], ["Ge", 0.3493, 0.6427, 0.8331], ["Ge", 0.9997, 0.0332, 0.6821], ["O", 0.6032, 0.1361, 0.914], ["O", 0.1424, 0.04, 0.7024], ["O", 0.5126, 0.0059, 0.6455], ["O", 0.6688, 0.0882, 0.7006], ["Ge", 0.5516, 0.7081, 0.7344], ["Ga", 0.5564, 0.3005, 0.7849], ["O", 0.0633, 0.7469, 0.8637], ["O", 0.6759, 0.522, 0.6888], ["O", 0.1469, 0.8072, 0.9631]]}, "structure_after_r2scan": {"lattice_angstrom": [[9.228, 5.328, 0.0], [-9.228, 5.328, 0.0], [0.0, 0.0, 44.895]], "sites_fractional": [["Si", 0.0027, 0.5046, 0.6106], ["Si", 0.1698, 0.833, 0.6109], ["Si", 0.0028, 0.0027, 0.6092], ["Si", 0.1674, 0.3338, 0.6109], ["Si", 0.3325, 0.6666, 0.6099], ["Si", 0.338, 0.1733, 0.6108], ["Si", 0.5003, 0.5014, 0.6092], ["Si", 0.6705, 0.8309, 0.611], ["Si", 0.5016, 0.0007, 0.6102], ["Si", 0.6652, 0.3339, 0.6103], ["Si", 0.8333, 0.6662, 0.6098], ["Si", 0.8329, 0.168, 0.6097], ["C", 0.1681, 0.6676, 0.5958], ["C", 0.3342, 0.0026, 0.5972], ["C", 0.1692, 0.1688, 0.5963], ["C", 0.334, 0.5011, 0.5963], ["C", 0.5023, 0.8326, 0.5973], ["C", 0.5024, 0.3367, 0.5957], ["C", 0.6676, 0.6658, 0.5958], ["C", 0.8338, 0.0008, 0.5966], ["C", 0.667, 0.1686, 0.5963], ["C", 0.8342, 0.4998, 0.5968], ["C", 0.0015, 0.8334, 0.597], ["C", 0.0009, 0.3358, 0.5972], ["Si", 0.1669, 0.6667, 0.5542], ["Si", 0.3331, 0.0005, 0.5548], ["Si", 0.1674, 0.1672, 0.5544], ["Si", 0.3334, 0.5001, 0.5543], ["Si", 0.5005, 0.8328, 0.5548], ["Si", 0.5005, 0.3339, 0.5541], ["Si", 0.6666, 0.6663, 0.5541], ["Si", 0.833, 0.9999, 0.5545], ["Si", 0.6666, 0.1673, 0.5543], ["Si", 0.8333, 0.4996, 0.5545], ["Si", 0.0005, 0.8332, 0.5546], ["Si", 0.0003, 0.334, 0.5547], ["C", 0.1667, 0.5, 0.5404], ["C", 0.3333, 0.8333, 0.5404], ["C", 0.1667, 1.0, 0.5404], ["C", 0.3333, 0.3333, 0.5404], ["C", 0.5, 0.6667, 0.5404], ["C", 0.5, 0.1667, 0.5404], ["C", 0.6667, 0.5, 0.5404], ["C", 0.8333, 0.8333, 0.5404], ["C", 0.6667, 1.0, 0.5404], ["C", 0.8333, 0.3333, 0.5404], ["C", 0.0, 0.6667, 0.5404], ["C", 0.0, 0.1667, 0.5404], ["Si", 0.1667, 0.5, 0.4982], ["Si", 0.3333, 0.8333, 0.4982], ["Si", 0.1667, 1.0, 0.4982], ["Si", 0.3333, 0.3333, 0.4982], ["Si", 0.5, 0.6667, 0.4982], ["Si", 0.5, 0.1667, 0.4982], ["Si", 0.6667, 0.5, 0.4982], ["Si", 0.8333, 0.8333, 0.4982], ["Si", 0.6667, 1.0, 0.4982], ["Si", 0.8333, 0.3333, 0.4982], ["Si", 0.0, 0.6667, 0.4982], ["Si", 0.0, 0.1667, 0.4982], ["C", 0.1667, 0.6667, 0.4842], ["C", 0.3333, 0.0, 0.4842], ["C", 0.1667, 0.1667, 0.4842], ["C", 0.3333, 0.5, 0.4842], ["C", 0.5, 0.8333, 0.4842], ["C", 0.5, 0.3333, 0.4842], ["C", 0.6667, 0.6667, 0.4842], ["C", 0.8333, 0.0, 0.4842], ["C", 0.6667, 0.1667, 0.4842], ["C", 0.8333, 0.5, 0.4842], ["C", 0.0, 0.8333, 0.4842], ["C", 0.0, 0.3333, 0.4842], ["Si", 0.1667, 0.6667, 0.4421], ["Si", 0.3333, 0.0, 0.4421], ["Si", 0.1667, 0.1667, 0.4421], ["Si", 0.3333, 0.5, 0.4421], ["Si", 0.5, 0.8333, 0.4421], ["Si", 0.5, 0.3333, 0.4421], ["Si", 0.6667, 0.6667, 0.4421], ["Si", 0.8333, 0.0, 0.4421], ["Si", 0.6667, 0.1667, 0.4421], ["Si", 0.8333, 0.5, 0.4421], ["Si", 0.0, 0.8333, 0.4421], ["Si", 0.0, 0.3333, 0.4421], ["C", 1.0, 0.5, 0.4283], ["C", 0.1667, 0.8333, 0.4283], ["C", 0.0, 0.0, 0.4283], ["C", 0.1667, 0.3333, 0.4283], ["C", 0.3333, 0.6667, 0.4283], ["C", 0.3333, 0.1667, 0.4283], ["C", 0.5, 0.5, 0.4283], ["C", 0.6667, 0.8333, 0.4283], ["C", 0.5, 1.0, 0.4283], ["C", 0.6667, 0.3333, 0.4283], ["C", 0.8333, 0.6667, 0.4283], ["C", 0.8333, 0.1667, 0.4283], ["Si", 1.0, 0.5, 0.3861], ["Si", 0.1667, 0.8333, 0.3861], ["Si", 0.0, 0.0, 0.3861], ["Si", 0.1667, 0.3333, 0.3861], ["Si", 0.3333, 0.6667, 0.3861], ["Si", 0.3333, 0.1667, 0.3861], ["Si", 0.5, 0.5, 0.3861], ["Si", 0.6667, 0.8333, 0.3861], ["Si", 0.5, 1.0, 0.3861], ["Si", 0.6667, 0.3333, 0.3861], ["Si", 0.8333, 0.6667, 0.3861], ["Si", 0.8333, 0.1667, 0.3861], ["C", 0.1667, 0.6667, 0.372], ["C", 0.3333, 0.0, 0.372], ["C", 0.1667, 0.1667, 0.372], ["C", 0.3333, 0.5, 0.372], ["C", 0.5, 0.8333, 0.372], ["C", 0.5, 0.3333, 0.372], ["C", 0.6667, 0.6667, 0.372], ["C", 0.8333, 0.0, 0.372], ["C", 0.6667, 0.1667, 0.372], ["C", 0.8333, 0.5, 0.372], ["C", 0.0, 0.8333, 0.372], ["C", 0.0, 0.3333, 0.372], ["H", 0.1667, 0.6667, 0.3482], ["H", 0.3333, 0.0, 0.3482], ["H", 0.1667, 0.1667, 0.3482], ["H", 0.3333, 0.5, 0.3482], ["H", 0.5, 0.8333, 0.3482], ["H", 0.5, 0.3333, 0.3482], ["H", 0.6667, 0.6667, 0.3482], ["H", 0.8333, 0.0, 0.3482], ["H", 0.6667, 0.1667, 0.3482], ["H", 0.8333, 0.5, 0.3482], ["H", 0.0, 0.8333, 0.3482], ["H", 0.0, 0.3333, 0.3482], ["Si", 0.9978, 0.4944, 0.0014], ["Si", 0.1603, 0.8267, 0.0006], ["Si", 0.9972, 0.9995, 0.9994], ["Si", 0.1679, 0.3299, 0.9989], ["Si", 0.3345, 0.6653, 0.0011], ["Si", 0.3313, 0.1657, 0.0001], ["Si", 0.498, 0.499, 0.0003], ["Si", 0.6656, 0.8374, 0.9991], ["Si", 0.4945, 0.9986, 0.0005], ["Si", 0.6664, 0.3339, 0.0005], ["Si", 0.8344, 0.6633, 0.9997], ["Si", 0.8296, 0.1652, 0.9999], ["C", 0.166, 0.6639, 0.0142], ["C", 0.3275, 0.9962, 0.0135], ["C", 0.1651, 0.1635, 0.014], ["C", 0.3326, 0.4989, 0.0142], ["C", 0.4992, 0.8344, 0.0143], ["C", 0.4988, 0.333, 0.0142], ["C", 0.6674, 0.6681, 0.012], ["C", 0.8314, 0.9994, 0.0139], ["C", 0.6623, 0.1651, 0.014], ["C", 0.8324, 0.4981, 0.0148], ["C", 0.9976, 0.8315, 0.0135], ["C", 0.9997, 0.3295, 0.0135], ["Si", 0.1667, 0.6661, 0.0563], ["Si", 0.3318, 0.9991, 0.056], ["Si", 0.1663, 0.1661, 0.0558], ["Si", 0.3329, 0.4995, 0.056], ["Si", 0.5004, 0.834, 0.0562], ["Si", 0.4996, 0.3334, 0.056], ["Si", 0.6672, 0.6673, 0.0554], ["Si", 0.8328, 0.9998, 0.0558], ["Si", 0.6657, 0.1661, 0.056], ["Si", 0.8328, 0.4995, 0.0563], ["Si", 0.9996, 0.833, 0.0559], ["Si", 0.0001, 0.3323, 0.0557], ["C", 0.1667, 0.5, 0.07], ["C", 0.3333, 0.8333, 0.07], ["C", 0.1667, 1.0, 0.07], ["C", 0.3333, 0.3333, 0.07], ["C", 0.5, 0.6667, 0.07], ["C", 0.5, 0.1667, 0.07], ["C", 0.6667, 0.5, 0.07], ["C", 0.8333, 0.8333, 0.07], ["C", 0.6667, 1.0, 0.07], ["C", 0.8333, 0.3333, 0.07], ["C", 0.0, 0.6667, 0.07], ["C", 0.0, 0.1667, 0.07], ["Si", 0.1667, 0.5, 0.1122], ["Si", 0.3333, 0.8333, 0.1122], ["Si", 0.1667, 1.0, 0.1122], ["Si", 0.3333, 0.3333, 0.1122], ["Si", 0.5, 0.6667, 0.1122], ["Si", 0.5, 0.1667, 0.1122], ["Si", 0.6667, 0.5, 0.1122], ["Si", 0.8333, 0.8333, 0.1122], ["Si", 0.6667, 1.0, 0.1122], ["Si", 0.8333, 0.3333, 0.1122], ["Si", 0.0, 0.6667, 0.1122], ["Si", 0.0, 0.1667, 0.1122], ["C", 0.1667, 0.6667, 0.1262], ["C", 0.3333, 0.0, 0.1262], ["C", 0.1667, 0.1667, 0.1262], ["C", 0.3333, 0.5, 0.1262], ["C", 0.5, 0.8333, 0.1262], ["C", 0.5, 0.3333, 0.1262], ["C", 0.6667, 0.6667, 0.1262], ["C", 0.8333, 0.0, 0.1262], ["C", 0.6667, 0.1667, 0.1262], ["C", 0.8333, 0.5, 0.1262], ["C", 0.0, 0.8333, 0.1262], ["C", 0.0, 0.3333, 0.1262], ["Si", 0.1667, 0.6667, 0.1683], ["Si", 0.3333, 0.0, 0.1683], ["Si", 0.1667, 0.1667, 0.1683], ["Si", 0.3333, 0.5, 0.1683], ["Si", 0.5, 0.8333, 0.1683], ["Si", 0.5, 0.3333, 0.1683], ["Si", 0.6667, 0.6667, 0.1683], ["Si", 0.8333, 0.0, 0.1683], ["Si", 0.6667, 0.1667, 0.1683], ["Si", 0.8333, 0.5, 0.1683], ["Si", 0.0, 0.8333, 0.1683], ["Si", 0.0, 0.3333, 0.1683], ["C", 1.0, 0.5, 0.1821], ["C", 0.1667, 0.8333, 0.1821], ["C", 0.0, 0.0, 0.1821], ["C", 0.1667, 0.3333, 0.1821], ["C", 0.3333, 0.6667, 0.1821], ["C", 0.3333, 0.1667, 0.1821], ["C", 0.5, 0.5, 0.1821], ["C", 0.6667, 0.8333, 0.1821], ["C", 0.5, 1.0, 0.1821], ["C", 0.6667, 0.3333, 0.1821], ["C", 0.8333, 0.6667, 0.1821], ["C", 0.8333, 0.1667, 0.1821], ["Si", 1.0, 0.5, 0.2243], ["Si", 0.1667, 0.8333, 0.2243], ["Si", 0.0, 0.0, 0.2243], ["Si", 0.1667, 0.3333, 0.2243], ["Si", 0.3333, 0.6667, 0.2243], ["Si", 0.3333, 0.1667, 0.2243], ["Si", 0.5, 0.5, 0.2243], ["Si", 0.6667, 0.8333, 0.2243], ["Si", 0.5, 1.0, 0.2243], ["Si", 0.6667, 0.3333, 0.2243], ["Si", 0.8333, 0.6667, 0.2243], ["Si", 0.8333, 0.1667, 0.2243], ["C", 0.1667, 0.6667, 0.2384], ["C", 0.3333, 0.0, 0.2384], ["C", 0.1667, 0.1667, 0.2384], ["C", 0.3333, 0.5, 0.2384], ["C", 0.5, 0.8333, 0.2384], ["C", 0.5, 0.3333, 0.2384], ["C", 0.6667, 0.6667, 0.2384], ["C", 0.8333, 0.0, 0.2384], ["C", 0.6667, 0.1667, 0.2384], ["C", 0.8333, 0.5, 0.2384], ["C", 0.0, 0.8333, 0.2384], ["C", 0.0, 0.3333, 0.2384], ["H", 0.1667, 0.6667, 0.2622], ["H", 0.3333, 0.0, 0.2622], ["H", 0.1667, 0.1667, 0.2622], ["H", 0.3333, 0.5, 0.2622], ["H", 0.5, 0.8333, 0.2622], ["H", 0.5, 0.3333, 0.2622], ["H", 0.6667, 0.6667, 0.2622], ["H", 0.8333, 0.0, 0.2622], ["H", 0.6667, 0.1667, 0.2622], ["H", 0.8333, 0.5, 0.2622], ["H", 0.0, 0.8333, 0.2622], ["H", 0.0, 0.3333, 0.2622], ["O", 0.006, 0.5281, 0.6477], ["O", 0.1399, 0.6368, 0.7563], ["O", 0.9303, 0.867, 0.752], ["O", 0.1908, 0.8935, 0.7414], ["O", 0.2767, 0.4604, 0.8087], ["O", 0.9597, 0.5533, 0.8097], ["O", 0.4619, 0.9674, 0.8569], ["O", 0.8161, 0.1623, 0.9642], ["O", 0.4994, 0.3317, 0.9196], ["Ge", 0.9879, 0.6228, 0.9434], ["Ga", 0.5139, 0.1907, 0.9428], ["O", 0.0136, 0.0081, 0.6451], ["Ge", 0.1932, 0.5145, 0.9022], ["O", 0.1537, 0.6485, 0.9195], ["O", 0.5598, 0.6886, 0.6954], ["Ga", 0.3144, 0.8084, 0.9428], ["O", 0.9861, 0.9904, 0.9639], ["Ga", 0.5975, 0.1038, 0.8329], ["Ge", 0.8322, 0.1971, 0.6831], ["O", 0.4755, 0.9967, 0.963], ["O", 0.4638, 0.1727, 0.6956], ["O", 0.7171, 0.5357, 0.8579], ["Ga", 0.3086, 0.4868, 0.6691], ["Ge", 0.8305, 0.9601, 0.7603], ["Ga", 0.6621, 0.1277, 0.7406], ["O", 0.8562, 0.3584, 0.6963], ["O", 0.659, 0.3421, 0.6477], ["O", 0.5166, 0.521, 0.7485], ["O", 0.8453, 0.0512, 0.9098], ["Ga", 0.1851, 0.5158, 0.7355], ["O", 0.3044, 0.9331, 0.9082], ["Ga", 0.1408, 0.6765, 0.7971], ["O", 0.8533, 0.5397, 0.9141], ["O", 0.0149, 0.668, 0.6953], ["Ga", 0.3112, 0.8113, 0.7378], ["O", 0.3395, 0.5058, 0.9178], ["O", 0.1836, 0.3249, 0.9636], ["O", 0.9503, 0.1405, 0.6973], ["Ga", 0.0253, 0.8254, 0.7171], ["O", 0.4759, 0.8244, 0.9159], ["O", 0.0102, 0.8744, 0.9083], ["O", 0.173, 0.3391, 0.6469], ["Ga", 0.4789, 0.009, 0.6831], ["O", 0.7635, 0.6658, 0.7999], ["O", 0.3498, 0.3387, 0.8564], ["Ge", 0.8865, 0.3774, 0.8215], ["O", 0.6656, 0.3379, 0.9639], ["O", 0.4971, 0.5029, 0.6473], ["O", 0.4457, 0.092, 0.8066], ["Ga", 0.2563, 0.0196, 0.818], ["O", 0.651, 0.8246, 0.7575], ["Ga", 0.8854, 0.5542, 0.8729], ["O", 0.0231, 0.1577, 0.8584], ["O", 0.3511, 0.6789, 0.9643], ["Ge", 0.6981, 0.6865, 0.6717], ["O", 0.5145, 0.4038, 0.8065], ["Ge", 0.6418, 0.5739, 0.8281], ["Ge", 0.1384, 0.8735, 0.8856], ["Ga", 0.8445, 0.5035, 0.6749], ["O", 0.994, 0.4912, 0.9651], ["O", 0.1162, 0.8441, 0.8025], ["O", 0.892, 0.3851, 0.8614], ["O", 0.1835, 0.1771, 0.9128], ["Ge", 0.3615, 0.3681, 0.7349], ["O", 0.5351, 0.6545, 0.8366], ["Ga", 0.3266, 0.0759, 0.727], ["O", 0.3135, 0.6509, 0.6472], ["O", 0.6515, 0.8463, 0.9619], ["O", 0.4607, 0.0028, 0.7417], ["O", 0.8914, 0.9705, 0.7988], ["Ga", 0.9197, 0.1192, 0.8236], ["O", 0.3591, 0.2025, 0.6466], ["Ga", 0.1978, 0.1852, 0.8729], ["O", 0.6853, 0.8147, 0.6471], ["Ge", 0.1726, 0.6825, 0.6715], ["O", 0.1983, 0.3579, 0.7436], ["O", 0.3202, 0.8303, 0.695], ["O", 0.6519, 0.6631, 0.9169], ["O", 0.2096, 0.0198, 0.859], ["O", 0.8468, 0.6487, 0.9627], ["Ga", 0.7058, 0.0192, 0.939], ["O", 0.3753, 0.2289, 0.7524], ["Ga", 0.6659, 0.5126, 0.9304], ["O", 0.8198, 0.113, 0.7545], ["Ga", 0.0006, 0.0288, 0.9254], ["O", 0.7601, 0.0965, 0.847], ["O", 0.3442, 0.1721, 0.9633], ["Ga", 0.9375, 0.8165, 0.7927], ["O", 0.6749, 0.2896, 0.7554], ["Ge", 0.5017, 0.3338, 0.6706], ["O", 0.2547, 0.5874, 0.866], ["O", 0.8208, 0.6534, 0.6467], ["Ga", 0.5074, 0.6669, 0.9371], ["Ga", 0.3259, 0.3295, 0.9387], ["O", 0.1903, 0.5373, 0.6941], ["O", 0.0384, 0.3503, 0.9054], ["Ga", 0.903, 0.209, 0.8817], ["Ge", 0.3265, 0.3336, 0.818], ["O", 0.695, 0.2879, 0.8168], ["O", 0.8287, 0.1655, 0.6457], ["O", 0.3793, 0.6792, 0.7408], ["O", 0.3187, 0.7329, 0.8127], ["O", 0.3703, 0.3713, 0.6947], ["Ge", 0.4769, 0.9627, 0.8944], ["O", 0.4957, 0.5023, 0.9634], ["O", 0.2111, 0.1584, 0.8061], ["O", 0.8604, 0.8283, 0.6938], ["O", 0.1777, 0.8203, 0.647], ["O", 0.9666, 0.2885, 0.8053], ["Ge", 0.3518, 0.6126, 0.833], ["Ge", 0.9898, 0.0151, 0.6821], ["O", 0.6113, 0.1147, 0.9142], ["O", 0.1324, 0.0215, 0.7026], ["O", 0.5122, 0.0008, 0.6454], ["O", 0.6634, 0.0693, 0.7003], ["Ge", 0.5432, 0.6844, 0.734], ["Ga", 0.5562, 0.2716, 0.7848], ["O", 0.0602, 0.7169, 0.8648], ["O", 0.6699, 0.5055, 0.689], ["O", 0.1483, 0.7992, 0.9626]]}, "definitions": "The barrier for holes is the channel's valence edge less the insulator's, and that for electrons is the insulator's conduction edge less the channel's. By our own rule, the glass's valence edge passes over one filled level for every 20 anions, which in oxides usually puts it 0.2 to 0.7 eV under the highest, and with nitrogen can put it further. Its conduction edge passes over up to as many empty levels that are spread over fewer than ten atoms.", "run_times": ["r²SCAN and HSE06 on the channel's crystal (8 atoms): 8 s on 16 vCPUs (Intel Xeon).", "melt, quench and vibrations of the glass with PET-MAD, 6 runs (116 atoms): 2,116 to 2,447 s each on 4 vCPUs (AMD EPYC).", "r²SCAN relaxation of the glass in the DFT code, 6 runs (116 atoms): 174 to 456 s each on 16 vCPUs (AMD EPYC, Intel Xeon).", "levels of the glass in the DFT code, once with HSE06 and twice with dielectric-dependent PBE0, 6 runs (116 atoms): 401 to 1,393 s each on 16 vCPUs (AMD EPYC).", "melt and quench of the insulator on the channel with PET-MAD, 10 runs (288 atoms): 1,016 to 2,213 s each on 16 vCPUs (AMD EPYC).", "r²SCAN relaxation of the stack in the DFT code, 10 runs (384 atoms): 258 to 813 s each on 16 vCPUs (Intel Xeon)."]}